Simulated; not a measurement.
{"formula": "HgGeS", "space_group": "P3m1", "property": "surface energy and band edges", "of": {"face": "(0 0 0 1)", "terminations": ["Ge, with S at 1.35 Å beneath it as cut", "Hg, with S at 3.05 Å beneath it as cut"]}, "method": {"name": "r²SCAN+rVV10 on a slab", "program": "dft"}, "notes": ["The cut breaks no bond between nearest neighbours.", "The slab's two sides differ, so its energy and stress are their means, and any pair of numbers is in the order of the terminations.", "The slab is bare and stoichiometric. A learned potential (PET-OMat) chose its cut.", "The values leave out spin–orbit coupling.", "The remaining notes are on the crystal's structure and ground state.", "Without spin–orbit coupling, a narrow gap in r²SCAN+rVV10 of a compound of Sb, Te, Hg or Tl can be too wide as well as too narrow."], "caution": "Some of these results are doubtful; see the notes after them.", "structure": {"cell": {"a": 3.438, "c": 7.331}, "sites": [["Hg", "1a", 0, 0, 0], ["Ge", "1b", "1/3", "2/3", 0.3986], ["S", "1c", "2/3", "1/3", 0.5833]], "relaxed_in": "r²SCAN+rVV10", "starting_structure": "a calculated one from the Alexandria database", "slab": {"atoms": 9, "thickness_A": 22.0, "surface_cell": {"a": 3.44, "b": 3.44, "gamma": 120.0}}}, "values": {"mean_surface_energy_J_per_m2": null, "ionisation_energy_eV": null, "electron_affinity_eV": null}, "ground_state": {"method": "r²SCAN+rVV10", "program": "dft", "energy_above_hull_meV_per_atom": 83, "magnetic_order": "none"}, "notes_on_the_results": {"notes": ["As cut, the slab seems to have an electric field inside, from a polar cut or from charge that passes between its sides, and it wasn't relaxed. Another termination of this face needn't have one. Such a field tilts a slab's levels, and makes its energy depend on its thickness. So its figures are unreliable, and none is given as a value."], "on_the_method": {"known_error": "None applies, since it gives no value."}}, "run_times": {"this_property": ["The learned potential PET-OMat, first guess at the structure, which DFT may not use (3 atoms): 20 s on 4 vCPUs (Intel Xeon).", "The learned potential PET-OMat, screening and relaxations of candidate slabs (at most 128 atoms, 13 faces): 2.6 min on 16 vCPUs (AMD EPYC).", "r²SCAN+rVV10 single point, 3 runs: from 8 s (3 atoms, 405 k-points) to 16 s (9 atoms, 81 k-points, cell with vacuum) on 4 vCPUs (AMD EPYC), summing to 39 s.", "r²SCAN+rVV10 single point with band energies (3 atoms, 243 k-points, bands at 1 k-point): 7 s on 4 vCPUs (AMD EPYC).", "HSE06 single point with band energies (3 atoms, 243 k-points, bands at 6 k-points): 14 s on 16 vCPUs (AMD EPYC).", "Together these used 50 vCPU-minutes.", "These runs were for 2 cuts of its faces together."]}}